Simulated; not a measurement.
{"material": "amorphous Ta₀.₇Dy₀.₃O₂.₂ on 4H-SiC", "family": "amorphous insulators on GaN and silicon carbide", "design": {"channel": "4H-SiC", "host": "Ta", "guest": "Dy", "share": 0.3, "nitrogen": 0}, "what": "one cell of amorphous Ta₀.₇Dy₀.₃O₂.₂", "formula": "Dy9Ta21O66", "method": "Quenched from the melt with the learned potential PET-MAD, which also gave the vibrations, and relaxed with its cell in r²SCAN (our DFT code). The gap with vibrations is from one snapshot, so its difference from the gap at rest is noisy. A gap is at Γ. It passes over one filled level for every 20 anions, and up to as many empty ones that are spread over fewer than ten atoms. The optical permittivity is from r²SCAN in VASP.", "check_against_measurements": {"summary": "Barriers for holes were compared with 18 photoemission values from three groups, mostly of simple oxides on GaN. A change of insulator within one group's values was 0.63 eV off, against 1.03 eV for predicting no change, but among the metal oxides alone it was hardly better than predicting no change. Barriers for electrons failed the same check (1.6 eV off, no better than no change), and oxynitrides, the interface's own dipole and the other properties are unchecked.", "properties": {"barrier for holes": {"bar": "missed, with an error in a change of 0.63 eV, where 0.5 was allowed and predicting no change gives 1.03", "least_change_taken_as_resolved": "0.65 eV"}}, "failed": {"barrier for electrons": "an error in a change of 1.63 eV, against a bar of 0.50 and 1.60 for predicting no change"}}, "known_limit": "Against 12 measured cases on GaN and SiC, ten of this method's conduction edges were within about 0.8 eV, as often high as low. MgO's was about 3 eV too low, and that of an oxide of Al and Ti 1.5 eV too high. So a change in the barrier for electrons between insulators was no better than predicting none. Where our DFT code holds a lanthanide's 4f shell in the core, it uses pslibrary's PAW files with an added f projector. That projector was set by agreement with VASP, so a repeat in VASP isn't wholly independent.", "caveats": ["The learned potential treated Dy as Y. DFT has Dy with its 4f shell in the core, so the edges leave out any 4f levels.", "By our own rule, a cell is partly crystallised if its cations' strongest Bragg peak is over half a perfect crystal's. Glassy ones have 0.15 to 0.4 of it, and some lie between.", "The hybrid's gaps of these glasses can miss those of real films by about 2 eV either way. Silica's is 9.9 eV against a measured 8.9 (Afanas'ev and Stesmans, 2000), and MgO's barriers on GaN are 2.3 eV for holes and 0.1 for electrons, against a measured 1.2 and 2.8 (Supardan and colleagues, 2019)."], "quench_ps": 13.8, "partly_crystallised": false, "density_g_cm3": 7.542, "optical_permittivity_zz": 3.942, "gap_ev": {"r2scan": 4.151, "hse06": 5.239, "dielectric_dependent_pbe0": 6.043, "dielectric_dependent_pbe0_with_vibrations": 5.986}, "cations": {"Dy": {"anions_around": 6.778, "median_bond_angstrom": 2.325}, "Ta": {"anions_around": 5.667, "median_bond_angstrom": 1.962}}, "largest_force_left_ev_angstrom": 0.046, "structure_from_learned_potential": {"lattice_angstrom": [[11.201, 0.0, 0.0], [0.0, 11.201, 0.0], [0.0, 0.0, 11.201]], "sites_fractional": [["O", 0.5876, 0.9181, 0.7075], ["O", 0.4489, 0.0131, 0.8558], ["Dy", 0.0703, 0.5476, 0.2231], ["Dy", 0.7881, 0.5133, 0.3764], ["O", 0.2886, 0.4816, 0.7888], ["O", 0.6819, 0.9643, 0.9433], ["O", 0.0966, 0.1824, 0.9853], ["O", 0.8763, 0.7885, 0.5217], ["Ta", 0.7094, 0.2843, 0.9358], ["Dy", 0.4342, 0.1416, 0.5005], ["O", 0.4551, 0.4638, 0.9741], ["Ta", 0.9731, 0.0668, 0.2711], ["O", 0.016, 0.1677, 0.4276], ["Dy", 0.9781, 0.2022, 0.8232], ["O", 0.9447, 0.6283, 0.7153], ["O", 0.7718, 0.4933, 0.5801], ["Ta", 0.8702, 0.1334, 0.5291], ["O", 0.4945, 0.3136, 0.1847], ["O", 0.3254, 0.6513, 0.5152], ["O", 0.5179, 0.4912, 0.4906], ["Ta", 0.8492, 0.4853, 0.7292], ["O", 0.1352, 0.1144, 0.2415], ["O", 0.6382, 0.9934, 0.1889], ["Ta", 0.3382, 0.6929, 0.3493], ["Ta", 0.2735, 0.3289, 0.7298], ["O", 0.405, 0.2994, 0.6395], ["Dy", 0.1606, 0.0054, 0.6283], ["O", 0.371, 0.9671, 0.5947], ["O", 0.3654, 0.5411, 0.2877], ["O", 0.7704, 0.1483, 0.8269], ["O", 0.513, 0.525, 0.7131], ["O", 0.501, 0.7321, 0.4173], ["Dy", 0.6583, 0.1747, 0.2695], ["Ta", 0.0241, 0.772, 0.4339], ["Ta", 0.4369, 0.5884, 0.8595], ["O", 0.511, 0.0293, 0.3621], ["O", 0.7606, 0.0172, 0.5838], ["Ta", 0.4873, 0.4138, 0.3298], ["O", 0.2473, 0.3984, 0.1043], ["O", 0.3996, 0.8206, 0.2508], ["Ta", 0.3827, 0.3255, 0.0478], ["Ta", 0.1294, 0.2551, 0.134], ["Ta", 0.18, 0.7776, 0.9764], ["Ta", 0.4093, 0.8955, 0.7357], ["O", 0.2142, 0.9226, 0.0376], ["O", 0.5699, 0.2837, 0.4172], ["O", 0.8604, 0.5318, 0.1818], ["O", 0.8083, 0.8339, 0.7493], ["O", 0.822, 0.7686, 0.0066], ["O", 0.9787, 0.0887, 0.6546], ["O", 0.705, 0.4223, 0.0432], ["O", 0.2375, 0.1224, 0.4924], ["O", 0.887, 0.9851, 0.1385], ["O", 0.3399, 0.2709, 0.8884], ["Ta", 0.5585, 0.877, 0.3034], ["Dy", 0.2657, 0.0811, 0.9277], ["O", 0.638, 0.7083, 0.6002], ["O", 0.7943, 0.3376, 0.2925], ["Ta", 0.7332, 0.8494, 0.5845], ["O", 0.8099, 0.5793, 0.8805], ["O", 0.5647, 0.6649, 0.9262], ["O", 0.8211, 0.0906, 0.3598], ["O", 0.6781, 0.8655, 0.4215], ["O", 0.4194, 0.726, 0.7195], ["O", 0.9663, 0.3726, 0.7339], ["O", 0.3385, 0.3067, 0.3922], ["O", 0.7902, 0.2651, 0.5664], ["O", 0.1705, 0.3538, 0.5812], ["O", 0.5737, 0.1546, 0.6642], ["O", 0.9541, 0.2124, 0.1769], ["O", 0.0423, 0.7945, 0.8771], ["O", 0.2471, 0.9193, 0.7913], ["O", 0.1218, 0.6818, 0.094], ["O", 0.1184, 0.3593, 0.3028], ["O", 0.6123, 0.5115, 0.2769], ["Ta", 0.7464, 0.9095, 0.0819], ["Ta", 0.8554, 0.36, 0.1319], ["O", 0.6565, 0.7816, 0.1754], ["O", 0.8809, 0.307, 0.9562], ["O", 0.1801, 0.1751, 0.7582], ["Ta", 0.6162, 0.0687, 0.802], ["O", 0.1691, 0.7105, 0.3379], ["Ta", 0.1767, 0.2724, 0.4376], ["Ta", 0.8905, 0.7297, 0.8428], ["O", 0.7335, 0.2127, 0.0963], ["Dy", 0.6082, 0.3542, 0.6206], ["O", 0.1171, 0.8294, 0.5542], ["O", 0.7097, 0.3865, 0.7909], ["O", 0.5642, 0.198, 0.9149], ["O", 0.9645, 0.613, 0.3837], ["Dy", 0.6973, 0.6141, 0.0617], ["O", 0.3176, 0.6959, 0.9253], ["O", 0.0254, 0.3997, 0.1], ["O", 0.0031, 0.9072, 0.3374], ["Ta", 0.4869, 0.636, 0.5761], ["O", 0.3002, 0.1808, 0.0983]]}, "structure_after_r2scan": {"lattice_angstrom": [[11.278, -0.107, 0.09], [-0.107, 11.193, 0.042], [0.09, 0.042, 11.023]], "sites_fractional": [["O", 0.583, 0.9098, 0.7061], ["O", 0.451, 0.0093, 0.8566], ["Dy", 0.0637, 0.5537, 0.2206], ["Dy", 0.782, 0.5153, 0.3746], ["O", 0.2876, 0.4787, 0.7902], ["O", 0.6881, 0.9658, 0.9397], ["O", 0.0989, 0.1847, 0.9855], ["O", 0.8773, 0.8034, 0.5188], ["Ta", 0.7121, 0.2792, 0.9349], ["Dy", 0.4291, 0.1433, 0.4998], ["O", 0.4588, 0.4666, 0.9758], ["Ta", 0.9731, 0.0713, 0.2763], ["O", 0.0098, 0.1723, 0.4321], ["Dy", 0.9822, 0.2027, 0.8227], ["O", 0.9465, 0.6314, 0.7123], ["O", 0.7764, 0.4918, 0.5792], ["Ta", 0.8659, 0.1311, 0.5378], ["O", 0.4965, 0.3126, 0.1814], ["O", 0.3269, 0.6217, 0.5129], ["O", 0.5359, 0.4935, 0.4839], ["Ta", 0.8531, 0.4856, 0.7294], ["O", 0.1365, 0.1303, 0.2536], ["O", 0.6316, 0.9945, 0.1842], ["Ta", 0.3367, 0.685, 0.3504], ["Ta", 0.2744, 0.3285, 0.727], ["O", 0.406, 0.3052, 0.6339], ["Dy", 0.1592, 0.0013, 0.6331], ["O", 0.3669, 0.9705, 0.6004], ["O", 0.3723, 0.5384, 0.282], ["O", 0.7728, 0.151, 0.8195], ["O", 0.5121, 0.522, 0.7158], ["O", 0.4857, 0.7476, 0.4316], ["Dy", 0.6618, 0.1705, 0.276], ["Ta", 0.0259, 0.7747, 0.4347], ["Ta", 0.4359, 0.5926, 0.8625], ["O", 0.5086, 0.0295, 0.3633], ["O", 0.7522, 0.0188, 0.6028], ["Ta", 0.4905, 0.4127, 0.3245], ["O", 0.2491, 0.4001, 0.0964], ["O", 0.4033, 0.8108, 0.2444], ["Ta", 0.3845, 0.3247, 0.0452], ["Ta", 0.13, 0.2623, 0.1334], ["Ta", 0.1788, 0.7863, 0.9699], ["Ta", 0.4074, 0.8923, 0.7384], ["O", 0.2099, 0.9258, 0.0448], ["O", 0.5685, 0.2831, 0.4161], ["O", 0.861, 0.5333, 0.18], ["O", 0.8042, 0.8309, 0.7501], ["O", 0.8196, 0.7697, 0.0078], ["O", 0.9789, 0.0846, 0.6576], ["O", 0.7111, 0.4202, 0.0415], ["O", 0.2334, 0.1174, 0.4903], ["O", 0.8838, 0.9856, 0.1464], ["O", 0.3467, 0.2686, 0.8844], ["Ta", 0.5537, 0.8773, 0.3031], ["Dy", 0.2681, 0.0814, 0.93], ["O", 0.6402, 0.702, 0.5978], ["O", 0.7944, 0.3383, 0.2949], ["Ta", 0.7294, 0.8476, 0.5843], ["O", 0.8126, 0.5788, 0.8826], ["O", 0.5646, 0.6702, 0.9243], ["O", 0.8208, 0.0847, 0.3678], ["O", 0.6743, 0.8697, 0.4227], ["O", 0.4157, 0.7224, 0.7157], ["O", 0.9692, 0.374, 0.733], ["O", 0.3394, 0.3057, 0.3866], ["O", 0.7868, 0.2627, 0.5701], ["O", 0.1719, 0.3463, 0.5784], ["O", 0.5683, 0.1539, 0.6612], ["O", 0.9547, 0.2142, 0.1781], ["O", 0.0399, 0.8052, 0.8723], ["O", 0.2457, 0.9121, 0.8012], ["O", 0.1124, 0.6858, 0.0843], ["O", 0.119, 0.3663, 0.3019], ["O", 0.6142, 0.5139, 0.2627], ["Ta", 0.7459, 0.9105, 0.083], ["Ta", 0.8563, 0.3614, 0.1302], ["O", 0.6573, 0.7818, 0.1806], ["O", 0.8833, 0.3027, 0.9566], ["O", 0.1838, 0.1695, 0.7587], ["Ta", 0.6209, 0.0647, 0.7942], ["O", 0.1702, 0.7048, 0.3381], ["Ta", 0.1767, 0.2678, 0.4309], ["Ta", 0.8907, 0.7319, 0.8428], ["O", 0.7335, 0.2117, 0.0987], ["Dy", 0.6093, 0.3548, 0.6216], ["O", 0.1194, 0.8231, 0.5587], ["O", 0.7116, 0.3876, 0.792], ["O", 0.5689, 0.1918, 0.9115], ["O", 0.9568, 0.6211, 0.3818], ["Dy", 0.6939, 0.6115, 0.0627], ["O", 0.3173, 0.6991, 0.9283], ["O", 0.0254, 0.404, 0.0962], ["O", 0.0174, 0.9139, 0.3391], ["Ta", 0.487, 0.6295, 0.5766], ["O", 0.2984, 0.1828, 0.1009]]}, "run_times": ["r²SCAN and HSE06 on the channel's crystal in our DFT code (8 atoms): 8 s on 16 vCPUs (Intel Xeon).", "melt, quench and vibrations of the glass with PET-MAD, 6 runs (96 atoms): 2,187 to 2,338 s each on 4 vCPUs (AMD EPYC).", "r²SCAN relaxation of the glass in our DFT code, 6 runs (96 atoms): 128 to 1,449 s each on 16 vCPUs (AMD EPYC, Intel Xeon).", "levels of the glass in our DFT code, once with HSE06 and twice with dielectric-dependent PBE0, 6 runs (96 atoms): 197 to 603 s each on 16 vCPUs (AMD EPYC, Intel Xeon).", "melt and quench of the insulator on the channel with PET-MAD, 10 runs (276 atoms): 785 to 4,200 s each on 16 vCPUs (AMD EPYC, Intel Xeon).", "r²SCAN relaxation of the stack in our DFT code, 10 runs (372 atoms): 225 to 740 s each on 16 vCPUs (Intel Xeon)."]}